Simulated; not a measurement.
{"material": "amorphous SiO₂/largely crystalline HfO₂ with an oxide layer of 75% Y and 25% Sr", "family": "dipole layers between amorphous silica and largely crystalline hafnia", "design": {"dopant": "Sr", "codopant": "Y", "share": 75}, "added_cations_1e14_per_cm2": {"Sr": 1.81, "Y": 5.44}, "method": "Learned potentials made this structure. NEP89 quenched the two films, and PET-MAD relaxed them, and then, with every mass set to 25 u, melted the middle of the stack at 5000 K, held it at 3200 K for 4.5 ps, cooled it to 1400 K in 9 ps and then to 100 K, and relaxed it. r²SCAN at 500 eV (PAW, Γ point, dipole correction) then relaxed it for up to 12 steps, towards 0.12 eV/Å. Atoms tagged 0 stayed where the potentials put them, and those tagged 2 moved as one body. The undoped stacks' and crystalline oxides' values were calculated beforehand in the DFT code, with the same PAW files. A threshold shift is the vacuum step of a blank, which is the same stack with a layer of HfO₂, less this stack's.", "check_against_measurements": "This method missed its check: for six elements, differences between mean shifts were 0.32 V off, where 0.25 was allowed and predicting no change gives 0.44. That supports a large change's direction, and not its size. The other quantities are unchecked. Measured with Sr alone, in other stacks: the most negative of five caps of unknown dose (Kirsch et al., Applied Physics Letters, 2008), whose shifts were 0.25 to 0.6 V in size (Sivasubramani et al., VLSI Symposium 2007). Measured with Y alone, in other stacks: −0.14 V for 0.1 nm of its oxide, and −0.22 V for 0.7 nm (Zheng et al., IEEE Transactions on Electron Devices, 2022).", "limits": "There is no silicon channel, gate metal or fixed charge, and the layer was put at the interface by hand. The potentials have no explicit long-range electrostatics. PET-MAD's energies favour large dipoles more than r²SCAN's do, so it probably exaggerates differences between layers. The slab's free faces can set its gap. The melt's height is fixed by an assumed volume for each oxide, which the added thickness mostly repeats.", "note": "This is one small glass. Its step scatters from glass to glass by 0.6 to 1.2 V, depending on the layer, so only the mean of many is a prediction. A state's shares are as the DFT code divides it among the atoms, and another division would give other shares.", "zero_of_the_shifts": "The blank only adds HfO₂ to HfO₂, which should shift nothing, yet its vacuum step lies 0.26 ± 0.05 V from that of the stack with no layer, for an unknown cause. So the zero of these shifts is unsure by about that much, and those from the blank were mostly more negative than the measured ones.", "threshold_shift_of_all_cells_V": {"mean": -0.587, "standard_error": 0.08, "cells": 128, "mean_from_the_stack_with_no_layer": -0.322}, "r2SCAN": {"vacuum_step_hafnia_less_silica_eV": -0.189, "slab_gap_eV": 3.08, "highest_filled_state_shares": {"Si": 0.01, "O": 0.95, "Hf": 0.01, "Y": 0.03, "Sr": 0.0}, "lowest_empty_state_shares": {"Si": 0.39, "O": 0.61, "Hf": 0.0, "Y": 0.0, "Sr": 0.0}, "threshold_shift_V": -2.213, "largest_force_left_eV_per_angstrom": 0.106, "dopants": {"Sr": {"effective_coordination_number": 4.86, "oxygen_bond_angstrom": 2.45, "share_of_its_oxygens_on_Si": 0.5, "share_of_its_oxygens_on_Hf": 0.6}, "Y": {"effective_coordination_number": 5.9, "oxygen_bond_angstrom": 2.283, "share_of_its_oxygens_on_Si": 0.34, "share_of_its_oxygens_on_Hf": 0.72}}, "Si_O_Si_bridges": 42, "oxygens_on_one_Si": 11, "O_O_bonds": 0}, "structure_from_the_learned_potentials": {"cell_angstrom": [10.5, 10.5, 29.0], "elements": "Si O O O O O Si Si Si O O Si O O O O Si O Si O O Si Si O O O Si O O Si O O Si Si O Si O Si O O Si Si Si O O O O O Si O O O O O O O O O Si O O O Si O Si O Si O O O Si O Hf Hf Hf O O O O O O O O O O O O Hf Hf Hf O O Hf Hf Hf O Hf Hf O Hf Hf O O O O O Hf O O O Hf Hf O Hf O O O Hf O Hf O O O O O O O O Hf O O O O O O Hf Hf Hf O Hf O O O O Y O Sr O O Y Y O O O O Sr O O Y Y O Y O", "tags": "1110001011101001010110000001010001111000110010010101001010110110100101012222112221122111111211222121212111221111211122122111122222122121222111221111111111111111111", "positions_angstrom": [[7.98, 5.21, 11.065], [9.015, 5.32, 9.842], [4.325, 10.258, 9.82], [1.648, 9.165, 5.613], [3.771, 7.743, 5.235], [7.476, 1.032, 5.876], [3.989, 3.606, 16.277], [8.667, 5.42, 8.289], [1.385, 2.093, 12.901], [2.125, 2.515, 11.505], [6.922, 4.011, 10.629], [5.131, 8.196, 6.022], [1.351, 0.459, 13.048], [7.151, 5.95, 8.169], [3.136, 3.356, 7.178], [8.242, 8.826, 10.965], [9.757, 3.975, 6.267], [7.033, 6.495, 11.343], [4.71, 3.02, 7.15], [4.346, 3.736, 10.963], [2.119, 4.167, 9.446], [0.182, 9.459, 6.229], [2.316, 7.725, 5.931], [6.136, 0.165, 7.898], [9.752, 8.157, 5.892], [8.655, 4.036, 7.455], [6.038, 0.501, 6.338], [2.969, 9.244, 11.876], [9.465, 2.635, 5.462], [2.673, 3.973, 11.017], [4.958, 1.707, 6.212], [1.26, 6.576, 5.512], [10.224, 6.617, 6.077], [4.154, 8.934, 10.859], [4.628, 1.238, 18.248], [5.641, 3.135, 10.28], [2.017, 2.73, 14.197], [5.891, 5.716, 7.18], [1.317, 1.88, 8.48], [0.708, 3.971, 6.984], [5.498, 0.665, 9.286], [9.605, 3.986, 13.486], [0.189, 0.71, 8.639], [9.818, 6.382, 7.648], [7.254, 7.938, 13.485], [0.458, 9.828, 7.805], [9.933, 0.17, 5.513], [6.132, 1.55, 10.46], [9.016, 1.282, 6.229], [3.042, 9.658, 16.422], [6.062, 6.858, 6.006], [10.12, 0.333, 10.088], [9.345, 1.273, 7.85], [4.539, 5.926, 8.072], [3.703, 7.696, 9.901], [2.402, 7.455, 7.541], [0.259, 9.002, 11.7], [9.585, 5.311, 5.338], [9.454, 9.921, 11.324], [3.106, 2.234, 16.471], [4.741, 8.423, 7.593], [6.899, 1.151, 15.699], [1.512, 9.386, 12.649], [5.104, 2.772, 8.695], [7.114, 8.083, 11.898], [5.697, 9.625, 5.516], [1.774, 3.389, 8.049], [2.415, 5.173, 12.021], [5.662, 4.224, 6.58], [0.18, 4.791, 14.401], [3.788, 7.325, 8.348], [5.623, 8.697, 11.471], [4.418, 4.492, 23.325], [7.918, 9.744, 23.343], [6.168, 1.828, 22.228], [7.918, 0.712, 21.951], [2.608, 7.292, 20.087], [2.8, 9.811, 19.414], [6.17, 8.45, 23.712], [4.419, 3.239, 21.74], [7.922, 8.494, 21.758], [8.208, 10.003, 17.812], [6.047, 9.687, 19.286], [6.166, 5.639, 23.758], [6.165, 0.393, 23.764], [2.347, 7.065, 16.189], [6.198, 1.979, 20.204], [2.385, 6.125, 18.085], [4.405, 8.534, 19.694], [4.296, 7.913, 15.967], [6.106, 7.312, 20.147], [4.418, 0.712, 21.943], [9.554, 6.334, 18.148], [1.216, 3.37, 19.625], [4.417, 9.746, 23.34], [0.918, 0.713, 21.944], [0.918, 4.493, 23.331], [7.711, 3.29, 19.67], [4.42, 8.492, 21.757], [6.355, 0.378, 17.43], [7.916, 4.492, 23.329], [0.856, 7.523, 18.175], [2.668, 0.396, 23.761], [8.362, 3.36, 14.277], [7.807, 7.466, 18.113], [2.934, 4.502, 19.313], [2.67, 7.082, 22.238], [9.664, 3.2, 23.704], [9.71, 2.419, 19.913], [9.399, 9.559, 15.235], [4.542, 3.013, 19.514], [0.905, 8.889, 19.643], [9.671, 8.452, 23.714], [7.912, 8.833, 19.588], [7.734, 1.993, 18.149], [1.111, 2.097, 18.108], [7.918, 5.967, 21.945], [9.667, 1.83, 22.232], [4.226, 7.237, 18.049], [9.669, 7.083, 22.239], [2.67, 5.641, 23.758], [0.737, 10.122, 17.838], [9.626, 6.959, 16.289], [9.612, 7.343, 20.041], [2.727, 2.073, 20.127], [2.669, 3.2, 23.696], [0.913, 3.24, 21.746], [9.669, 0.395, 23.765], [2.668, 1.829, 22.227], [7.917, 3.24, 21.743], [2.754, 4.704, 16.443], [9.668, 5.64, 23.758], [0.92, 5.965, 21.944], [8.193, 4.784, 18.287], [0.918, 8.491, 21.757], [9.66, 1.007, 18.163], [0.918, 9.747, 23.339], [6.169, 7.083, 22.237], [6.167, 3.198, 23.698], [2.734, 0.614, 17.722], [4.062, 7.108, 14.166], [0.584, 4.89, 18.298], [4.419, 5.965, 21.94], [2.668, 8.453, 23.711], [7.79, 8.192, 15.762], [4.975, 3.862, 17.597], [5.837, 5.661, 13.762], [4.932, 3.83, 15.019], [5.82, 9.226, 16.386], [2.098, 6.157, 14.009], [8.726, 0.984, 14.469], [9.833, 1.806, 16.289], [6.036, 4.434, 19.822], [9.671, 9.99, 19.87], [6.03, 6.558, 16.061], [7.161, 3.48, 16.222], [8.876, 4.934, 12.352], [10.333, 2.662, 12.819], [6.137, 5.994, 18.3], [0.737, 8.688, 16.055], [1.468, 8.342, 13.88], [1.023, 3.225, 16.021], [8.817, 0.346, 12.425]]}, "structure_after_r2SCAN": {"cell_angstrom": [10.5, 10.5, 29.0], "elements": "Si O O O O O Si Si Si O O Si O O O O Si O Si O O Si Si O O O Si O O Si O O Si Si O Si O Si O O Si Si Si O O O O O Si O O O O O O O O O Si O O O Si O Si O Si O O O Si O Hf Hf Hf O O O O O O O O O O O O Hf Hf Hf O O Hf Hf Hf O Hf Hf O Hf Hf O O O O O Hf O O O Hf Hf O Hf O O O Hf O Hf O O O O O O O O Hf O O O O O O Hf Hf Hf O Hf O O O O Y O Sr O O Y Y O O O O Sr O O Y Y O Y O", "tags": "1110001011101001010110000001010001111000110010010101001010110110100101012222112221122111111211222121212111221111211122122111122222122121222111221111111111111111111", "positions_angstrom": [[7.964, 5.192, 11.032], [9.023, 5.285, 9.828], [4.288, 10.233, 9.773], [1.648, 9.165, 5.613], [3.771, 7.743, 5.235], [7.476, 1.032, 5.876], [3.978, 3.573, 16.087], [8.667, 5.42, 8.289], [1.337, 2.044, 12.811], [2.087, 2.456, 11.415], [6.91, 3.982, 10.62], [5.131, 8.196, 6.022], [1.272, 0.411, 12.962], [7.151, 5.95, 8.169], [3.136, 3.356, 7.178], [8.231, 8.774, 10.815], [9.757, 3.975, 6.267], [7.007, 6.479, 11.242], [4.71, 3.02, 7.15], [4.325, 3.691, 10.957], [2.116, 4.179, 9.428], [0.182, 9.459, 6.229], [2.316, 7.725, 5.931], [6.136, 0.165, 7.898], [9.752, 8.157, 5.892], [8.655, 4.036, 7.455], [6.038, 0.501, 6.338], [2.942, 9.259, 11.824], [9.465, 2.635, 5.462], [2.653, 3.925, 10.995], [4.958, 1.707, 6.212], [1.26, 6.576, 5.512], [10.224, 6.617, 6.077], [4.132, 8.925, 10.832], [4.626, 1.178, 18.08], [5.627, 3.102, 10.284], [1.976, 2.687, 14.093], [5.891, 5.716, 7.18], [1.317, 1.88, 8.48], [0.708, 3.971, 6.984], [5.488, 0.622, 9.291], [9.56, 3.937, 13.404], [0.189, 0.71, 8.639], [9.818, 6.382, 7.648], [7.269, 7.933, 13.365], [0.458, 9.828, 7.805], [9.933, 0.17, 5.513], [6.102, 1.516, 10.464], [9.016, 1.282, 6.229], [3.054, 9.63, 16.289], [6.062, 6.858, 6.006], [10.131, 0.319, 10.076], [9.345, 1.273, 7.85], [4.539, 5.926, 8.072], [3.683, 7.668, 9.901], [2.402, 7.455, 7.541], [0.224, 8.937, 11.629], [9.585, 5.311, 5.338], [9.428, 9.862, 11.247], [3.087, 2.219, 16.351], [4.741, 8.423, 7.593], [6.88, 1.092, 15.55], [1.474, 9.335, 12.58], [5.104, 2.772, 8.695], [7.108, 8.068, 11.789], [5.697, 9.625, 5.516], [1.774, 3.389, 8.049], [2.374, 5.111, 11.998], [5.662, 4.224, 6.58], [0.115, 4.709, 14.355], [3.788, 7.325, 8.348], [5.621, 8.704, 11.393], [4.421, 4.434, 23.145], [7.921, 9.686, 23.163], [6.171, 1.769, 22.048], [7.921, 0.654, 21.77], [2.619, 7.223, 19.897], [2.807, 9.748, 19.256], [6.173, 8.392, 23.532], [4.422, 3.181, 21.56], [7.925, 8.436, 21.578], [8.21, 9.93, 17.647], [6.052, 9.636, 19.131], [6.169, 5.581, 23.577], [6.168, 0.335, 23.584], [2.358, 7.053, 16.07], [6.196, 1.928, 20.021], [2.392, 6.099, 17.944], [4.422, 8.485, 19.527], [4.306, 7.889, 15.826], [6.115, 7.26, 19.966], [4.421, 0.653, 21.763], [9.558, 6.277, 17.98], [1.216, 3.313, 19.458], [4.42, 9.688, 23.16], [0.921, 0.655, 21.764], [0.921, 4.435, 23.15], [7.709, 3.232, 19.502], [4.423, 8.433, 21.576], [6.359, 0.33, 17.293], [7.92, 4.433, 23.148], [0.849, 7.47, 18.027], [2.671, 0.338, 23.581], [8.278, 3.292, 14.102], [7.817, 7.403, 17.938], [2.928, 4.44, 19.112], [2.673, 7.024, 22.057], [9.668, 3.142, 23.523], [9.708, 2.361, 19.74], [9.41, 9.535, 15.092], [4.544, 2.968, 19.329], [0.907, 8.842, 19.483], [9.674, 8.394, 23.533], [7.912, 8.762, 19.426], [7.726, 1.922, 17.993], [1.09, 2.034, 17.954], [7.922, 5.909, 21.765], [9.67, 1.772, 22.052], [4.244, 7.189, 17.879], [9.672, 7.025, 22.058], [2.673, 5.582, 23.578], [0.737, 10.076, 17.69], [9.646, 6.932, 16.134], [9.609, 7.272, 19.869], [2.727, 2.019, 19.936], [2.672, 3.142, 23.516], [0.916, 3.182, 21.566], [9.672, 0.337, 23.585], [2.671, 1.771, 22.046], [7.92, 3.182, 21.563], [2.761, 4.696, 16.184], [9.671, 5.582, 23.578], [0.923, 5.906, 21.764], [8.21, 4.718, 18.116], [0.921, 8.432, 21.576], [9.649, 0.949, 18.012], [0.921, 9.689, 23.159], [6.172, 7.024, 22.056], [6.17, 3.14, 23.517], [2.726, 0.581, 17.585], [4.058, 7.05, 14.036], [0.595, 4.821, 18.094], [4.422, 5.907, 21.759], [2.671, 8.394, 23.53], [7.809, 8.162, 15.638], [4.963, 3.832, 17.405], [5.848, 5.622, 13.649], [4.926, 3.754, 14.823], [5.824, 9.173, 16.251], [2.106, 6.063, 14.002], [8.693, 0.937, 14.346], [9.796, 1.789, 16.141], [6.041, 4.379, 19.637], [9.668, 9.932, 19.71], [6.045, 6.51, 15.894], [7.144, 3.41, 16.079], [8.866, 4.965, 12.319], [10.292, 2.629, 12.701], [6.15, 5.94, 18.124], [0.728, 8.651, 15.931], [1.466, 8.282, 13.791], [0.994, 3.196, 15.939], [8.727, 0.278, 12.309]]}, "run_times": ["melt and quench of 2 cells with the learned potential PET-MAD, 64 runs (163 atoms): 2,223 to 6,086 s each on 4 vCPUs (AMD EPYC, Intel Xeon).", "r²SCAN relaxation, 128 runs (163 atoms): 107 to 1,267 s each on 16 vCPUs (AMD EPYC, Intel Xeon).", "HSE06 single point, 4 runs (163 atoms): 440 to 743 s each on 16 vCPUs (AMD EPYC)."]}